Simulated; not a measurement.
{"formula": "Sr2Pt2GaSn3", "space_group": "Cm", "property": "electric field gradients and quadrupole couplings", "method": {"name": "r²SCAN", "program": "dft", "known_error": "These runs use's own PAW data, which differ from the ground state's."}, "notes": ["The gradients are for atoms at rest. Vzz is the tensor's principal value of largest size. A coupling is the size of eQVzz/h, for the isotope's tabulated quadrupole moment Q (Stone, IAEA, INDC(NDS)-0833, 2021). A site's number counts its element's sites in the structure's order.", "Spin–orbit coupling is left out, which can move the gradients at and beside Pt and Sn. In our tests it moved some heavy elements' by next to nothing, and Bi's in Bi₂Se₃ by over half."], "caution": "Some of these results are doubtful; see the notes after them.", "values": {"sites": {"Sr1": {"Vzz_1e21_V_per_m2": -5.99, "asymmetry": 0.72, "isotope": "87Sr", "quadrupole_coupling_size_MHz": 44.2, "highest_NQR_line_MHz": 7.04}, "Sr2": {"Vzz_1e21_V_per_m2": 5.22, "asymmetry": 0.86, "isotope": "87Sr", "quadrupole_coupling_size_MHz": 38.5, "highest_NQR_line_MHz": 6.01}, "Pt1": {"Vzz_1e21_V_per_m2": -8.92, "asymmetry": 0.68, "Vzz_axis": "along b"}, "Pt2": {"Vzz_1e21_V_per_m2": -7.49, "asymmetry": 0.52, "Vzz_axis": "along b"}, "Ga": {"Vzz_1e21_V_per_m2": 8.58, "asymmetry": 0.12, "isotope": "69Ga", "quadrupole_coupling_size_MHz": 35.5, "highest_NQR_line_MHz": 17.8}, "Sn1": {"Vzz_1e21_V_per_m2": 13.6, "asymmetry": 0.25}, "Sn2": {"Vzz_1e21_V_per_m2": 5.24, "asymmetry": 0.9}, "Sn3": {"Vzz_1e21_V_per_m2": 11.0, "asymmetry": 0.36}}}, "structure": {"cell": {"a": 11.783, "b": 4.361, "c": 7.561, "beta": 89.99}, "sites": [["Sr", "2a", 0, 0, 0], ["Sr", "2a", 0.1216, 0, 0.4812], ["Pt", "2a", 0.2685, 0, 0.0116], ["Pt", "2a", 0.8405, 0, 0.4988], ["Ga", "2a", 0.7298, 0, 0.1963], ["Sn", "2a", 0.4, 0, 0.7038], ["Sn", "2a", 0.4078, 0, 0.2997], ["Sn", "2a", 0.7061, 0, 0.8053]], "relaxed_in": "r²SCAN", "starting_structure": "a calculated one from the Open Quantum Materials Database"}, "ground_state": {"method": "r²SCAN", "program": "dft", "energy_above_hull_meV_per_atom": 28, "magnetic_order": "none"}, "notes_on_the_results": {"notes": ["By Löwdin's projections in the DFT code, Pt1's d orbitals hold 9.04 electrons, and dxy + dx²−y² − (dxz + dyz)/2 − dz² is +0.02, with z along the axis of Vzz; Pt2's d orbitals hold 9.05 electrons, and dxy + dx²−y² − (dxz + dyz)/2 − dz² is +0.01, with z along the axis of Vzz. These counts move charge from anions to cations, so they compare only between sites with like neighbours, and to about 0.03 electron. A positive imbalance makes Vzz more positive, but uneven p orbitals, which aren't counted, often outweigh it.", "The gradient at Pt1 and Pt2 is what is left of large parts that cancel.", "At Sr1, Sr2, Ga, Sn1, Sn2 and Sn3, a coarser mesh of k-points may change the gradient by up to a quarter, or by 0.04 × 10²¹ V/m² where it is small.", "We haven't compared a gradient at Pt1 and Pt2 with measurement, so the known error doesn't cover it.", "Where the asymmetry is near 1, Vzz's sign and axis say little."]}, "run_times": {"this_property": ["r²SCAN single point with electric field gradients (8 atoms, 2,058 k-points): 50 s on 16 vCPUs (Intel Xeon).", "r²SCAN single point with electric field gradients on a coarser k-mesh as a check (8 atoms, 960 k-points): 80 s on 4 vCPUs (Intel Xeon).", "r²SCAN single point (8 atoms, 540 k-points): 25 s on 16 vCPUs (AMD EPYC).", "Together these used 25 vCPU-minutes."]}}